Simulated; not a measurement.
{"step": "cyclo[CH2CH2CH2CH2CH2]* → cyclo[CH2CH2CH2CH2CH]* + H*", "face": "Al₃Ti(110)", "about": "Part of a network of reactions for the thermal atomic layer deposition of Al3Ti on itself. The slab was cut from the crystal at rev-vdW-DF2's lattice (a = 3.833, c = 8.610 Å), and is 8.1 Å thick, with its lowest 57% of atoms held and Al outermost. In rev-vdW-DF2 it had the lowest surface energy of 23 endings of 9 low-index faces that aren't polar, each in its smallest cell, at chemical potentials midway between those of the film's equilibria with its two neighbouring solids. In rev-vdW-DF2's tests of this slab with Cl, CO and an adatom, a finer k-mesh than the energies' moved an energy of adsorption by up to 0.03 eV (1.9%), a wider cell (where the site was the same) by 0.007 eV (0.5%), and more held layers by 0.07 eV (4.5%), where the percentages are of those energies' mean size.", "method": "Plane-wave PAW DFT in our DFT code. rev-vdW-DF2 made the structures and vibrations, from starts that learned potentials proposed, and r²SCAN+rVV10, optB88-vdW and RPBE are single points on those structures. optB88-vdW is close kin to rev-vdW-DF2, so their agreement shows little, and RPBE has no dispersion, so it binds large fragments too weakly. A star marks what is adsorbed. Each fragment is alone in its cell on a clean face, where a film that grows is crowded and rough. Energies are electronic, with no zero-point energy unless they say so. The slab is Al66Ti18, with its lowest 48 atoms held, in a cell of 1.40 nm² by 27.5 Å, with a dipole correction. Its k-mesh is 2×2 shifted for structures and 3×3 shifted for energies, which are extrapolated from a Gaussian smearing of 0.2 eV. Each energy had a search for lower electronic states. rev-vdW-DF2's also tested for a magnet, and the other methods have spin only where it found one. Wavenumbers are with the slab held still, so by the reduced mass the stretch of a bond to one of its atoms is too low, by up to about half where that atom is much the lighter. Reactants and products are each at their lowest found, and apart, from runs that aren't among those timed here. Free molecules and solids were relaxed in rev-vdW-DF2 too, in cells and meshes of their own, and each method has one cutoff for them and the slab. Atoms count as bonded within 1.22 times the sum of their covalent radii plus 0.1 Å, and hollows of different stacking aren't told apart.", "search": "The learned potential PET-MAD began 18 scans and 40 guesses with the bonds half made, and refined the lowest, which it also tried at 24 other places. Another learned potential climbed from 32 copies of the lowest tops. DFT tried 4 of the lowest paths, and a lower one may exist. Moves between sites and conformers are taken to be faster than the step. One calculator jumped between all these structures, which is the likely cause of any warning on its trajectory's energy.", "known_errors": ["Against 15 barriers of small molecules on Ru, Rh, Ir and NiAl, derived from measurements (three are those of functionals that match molecular beams, one of them RPBE), the mean absolute error was 0.41 eV (46% of the mean size) in rev-vdW-DF2, 0.50 (55%) in r²SCAN+rVV10, 0.35 (39%) in optB88-vdW and 0.16 (18%) in RPBE. On average rev-vdW-DF2 put the 7 from the gas 0.56 eV (77%) too low, the 5 splittings on the surface 0.29 eV (31%) too low and the 3 recombinations 0.28 eV (22%) too high. In rev-vdW-DF2, 29 differences between them of over 0.2 eV (0.87 on average) were 58% off, and 86% had the right sign. So rev-vdW-DF2 missed our pass mark (0.2 eV and 25%, with differences under 50% off and 85% right in sign). RPBE met it. Trends between faces are barely tested. No measured case had a halogen, a precursor or a large ligand, or was on Mo or a silicide.", "A random 162 steps were searched again on PET-MAD alone, about three times as hard and from another seed. In rev-vdW-DF2 its top was over 0.1 eV lower (about 14% of a typical barrier) in 24, and that much higher in 11. Only 10 of the lower ones were converged saddles that lead to the products, and those were at most 0.5 eV lower.", "As a test of the program alone, VASP made r²SCAN+rVV10 single points on the same structures for 1099 steps of smaller fragments without spin. Its barriers differed from our DFT code's by a mean 0.004 eV (0.6% of their mean size), and by at most 0.03."], "outcome": "The top is a saddle that was converged on DFT's forces, with a negative curvature along its mode. DFT relaxations from its two sides gave the structures before and after it. Those could stop at 0.05 eV/Å, so either may be a shelf and no true minimum.", "top_above_the_reactants_eV": {"rev-vdW-DF2": 1.5, "r²SCAN+rVV10": 1.53, "optB88-vdW": 1.56, "RPBE": 1.76, "range": "0.26 eV, 16% of their mean size (0.06 eV without RPBE)"}, "top_above_the_free_molecule_eV": {"rev-vdW-DF2": 1.11, "r²SCAN+rVV10": 1.16, "optB88-vdW": 1.09, "RPBE": 1.91, "range": "0.82 eV, 62% of their mean size (0.07 eV without RPBE)", "signs": "agree"}, "reaction_energy_eV": {"rev-vdW-DF2": 0.53, "r²SCAN+rVV10": 0.58, "optB88-vdW": 0.53, "RPBE": 0.87, "range": "0.34 eV, 54% of their mean size (0.05 eV without RPBE)", "signs": "agree"}, "rates": {"about": "By transition-state theory, at kT/h over the highest in free energy of the top and the two sides, with no tunnelling, diffusion or count of equivalent paths. Where two fragments meet, a constant is per site, and is to be multiplied by both coverages. The adsorbate's atoms vibrate harmonically on a rigid slab, with imaginary modes and those under 50 cm⁻¹ raised to that, which understates the entropy of what is loosely bound.", "°C": [200, 300, 400], "forward": {"rev-vdW-DF2_zero_point_change_to_the_top_eV": -0.18, "rev-vdW-DF2_prefactor_over_the_top_at_300_°C_per_s": "4.6e+11", "log10_rate_constant_per_s": {"rev-vdW-DF2": [-2.4, 0.1, 1.9], "r²SCAN+rVV10": [-2.7, -0.2, 1.6], "optB88-vdW": [-3.0, -0.4, 1.4], "RPBE": [-5.2, -2.2, -0.1], "range": [2.8, 2.3, 2.0], "range_without_RPBE": [0.6, 0.5, 0.5]}}, "backward": {"rev-vdW-DF2_zero_point_change_to_the_top_eV": -0.03, "rev-vdW-DF2_prefactor_over_the_top_at_300_°C_per_s": "1.1e+13", "log10_rate_constant_per_s": {"rev-vdW-DF2": [3.0, 4.8, 6.1], "r²SCAN+rVV10": [3.3, 5.0, 6.3], "optB88-vdW": [2.4, 4.3, 5.7], "RPBE": [3.9, 5.5, 6.7], "range": [1.5, 1.2, 1.0], "range_without_RPBE": [0.9, 0.7, 0.6]}}, "from_the_gas": {"about": "Of an ideal gas that is trapped at every collision, and then either leaves or takes this step, on 15 sites a nm².", "collisions_per_site_and_s_at_10_Pa": [9600.0, 8800.0, 8100.0], "log10_chance_per_collision": {"rev-vdW-DF2": [-14.3, -12.4, -11.0], "r²SCAN+rVV10": [-14.9, -12.9, -11.4], "optB88-vdW": [-14.1, -12.2, -10.9], "RPBE": [-22.9, -19.5, -17.0], "range": [8.8, 7.3, 6.1], "range_without_RPBE": [0.8, 0.7, 0.5]}}}, "in_rev-vdW-DF2": {"apart": {"cyclo[CH2CH2CH2CH2CH2]*": "no bond to the slab", "cyclo[CH2CH2CH2CH2CH]*": "C to 1 Al", "H*": "H to 2 Al and 1 Ti"}, "along_the_path": {"before": {"eV_against_the_top_on_the_structures_mesh": -1.47, "parting_C10–H11_Å": 1.11, "bonded": "no bond to the slab"}, "top": {"eV_against_the_top_on_the_structures_mesh": 0.0, "parting_C10–H11_Å": 1.64, "bonded": "C to 1 Al; H to 1 Al"}, "after": {"eV_against_the_top_on_the_structures_mesh": -1.14, "parting_C10–H11_Å": 2.64, "bonded": "C to 1 Al; H to 2 Al and 1 Ti"}}, "at_the_top": {"bonds_to_the_slab_Å": {"C10–Al(s)": [2.27], "H11–Al(s)": [1.71]}, "own_bonds_Å": {"C1–C4": 1.53, "C4–C7": 1.53, "C7–C10": 1.53, "C1–C13": 1.54, "C10–C13": 1.53}, "bader_charge_e": -0.92, "bader_charges_e": {"C1": 0.04, "C4": 0.04, "C7": 0.03, "C10": -0.36, "C13": 0.02}, "work_function_eV": {"clean": 4.3, "with_it": 4.0}, "largest_move_of_a_slab_atom_Å": 0.17, "wavenumbers_cm-1": "1218i 34 41 78 79 148 172 252 361 541 620 716 801 842 846 870 891 897 950 995 1014 1056 1116 1144 1167 1201 1235 1260 1281 1293 1297 1414 1424 1433 1448 1545 2795 2818 2911 2931 2937 2949 2974 2985 2997", "structure_Å": "C1 0.00 0.00 3.93; H2 -0.02 1.10 4.02; H3 -0.32 -0.42 4.90; C4 1.38 -0.55 3.55; H5 2.11 -0.54 4.37; H6 1.80 0.05 2.72; C7 1.07 -1.96 3.04; H8 0.98 -2.67 3.88; H9 1.88 -2.37 2.39; C10 -0.27 -1.81 2.31; H11 0.55 -1.36 0.97; H12 -0.90 -2.71 2.45; C13 -0.92 -0.51 2.80; H14 -1.96 -0.65 3.12; H15 -0.94 0.24 1.99; Al(s) -0.69 -2.17 0.10"}}, "notes": ["In RPBE the reactant lies above the free molecule at this structure, so that method's rates here mean little.", "No barrier was sought between the gas and its adsorbed state."], "run_times": ["a search for a fragment's poses with the learned potential PET-MAD (99 atoms): 522 s on 16 vCPUs (AMD EPYC).", "a search for a step's saddles with the learned potential PET-MAD (99 atoms): 1,797 s on 16 vCPUs (Intel Xeon).", "rev-vdW-DF2 search for a saddle and its ends in our DFT code, with the learned potential PET-MAD choosing the steps, 2 runs (99 atoms): 491 to 768 s each on 16 vCPUs (AMD EPYC).", "rev-vdW-DF2 relaxation of a slab in our DFT code (84 atoms): 22 s on 16 vCPUs (AMD EPYC).", "rev-vdW-DF2 single point on a slab in our DFT code, with a search for lower electronic states, 3 runs (84 to 99 atoms): 15 to 265 s each on 16 vCPUs (AMD EPYC).", "r²SCAN+rVV10 single point on a slab in our DFT code, with a search for lower electronic states, 2 runs (84 to 99 atoms): 85 to 179 s each on 16 vCPUs (AMD EPYC).", "optB88-vdW single point on a slab in our DFT code, with a search for lower electronic states, 2 runs (84 to 99 atoms): 29 to 40 s each on 16 vCPUs (AMD EPYC).", "RPBE single point on a slab in our DFT code, with a search for lower electronic states, 2 runs (84 to 99 atoms): 21 to 43 s each on 16 vCPUs (AMD EPYC).", "searches for saddles and their ends with a learned potential, and not DFT (99 atoms): 9 s on one shared H100.", "rev-vdW-DF2 force constants of an adsorbate by finite differences in our DFT code, 3 runs (99 atoms): 460 to 590 s each on 16 vCPUs (AMD EPYC, Intel Xeon)."]}